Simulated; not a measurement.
{"formula": "Fe4Ti2O9", "space_group": "P1", "property": "electric field gradients and quadrupole couplings", "method": {"name": "r²SCAN+U (U = 2.5 eV on Fe and 1.4 eV on Ti)", "program": "dft", "known_error": "In our tests on 74 crystals, none a known magnet or with a U, 83 quadrupole couplings lay typically 10% from the measured ones, but small ones can be far off, and in four salts with nearly degenerate d orbitals Fe's Mössbauer splittings were mostly 1.6 to 3 times too large."}, "notes": ["The gradients are for atoms at rest. Vzz is the tensor's principal value of largest size. A coupling is the size of eQVzz/h, for the isotope's tabulated quadrupole moment Q (Stone, IAEA, INDC(NDS)-0833, 2021). A site's number counts its element's sites in the structure's order.", "The gradients are those of the magnetic state, whose order, uneven filling of the orbitals or slight distortion can give a site a gradient or an asymmetry that the structure's symmetry forbids. Where it makes a site's atoms differ, the largest is given. An NQR line leaves out the hyperfine field of that order, which would split it.", "The remaining notes are on the crystal's structure and ground state.", "In our tests on oxides, the gap in r²SCAN with a U missed measured ones by 0.5 eV on average, and was about as often too wide as too narrow.", "r²SCAN+U can choose the wrong magnetic order, or give one to a crystal that really has none."], "caution": "Some of these results are doubtful; see the notes after them.", "values": {"sites": {"Fe1": {"Vzz_1e21_V_per_m2": -4.3, "asymmetry": 0.65}, "Fe2": {"Vzz_1e21_V_per_m2": 14.9, "asymmetry": 0.36}, "Fe3": {"Vzz_1e21_V_per_m2": 16.4, "asymmetry": 0.18}, "Fe4": {"Vzz_1e21_V_per_m2": 2.47, "asymmetry": 0.96}, "Fe5": {"Vzz_1e21_V_per_m2": 4.66, "asymmetry": 0.42}, "Fe6": {"Vzz_1e21_V_per_m2": 15.6, "asymmetry": 0.28}, "Fe7": {"Vzz_1e21_V_per_m2": 16.5, "asymmetry": 0.16}, "Fe8": {"Vzz_1e21_V_per_m2": 3.32, "asymmetry": 0.4}, "Ti1": {"Vzz_1e21_V_per_m2": 3.73, "asymmetry": 0.72, "Vzz_axis": "at 78° to its shortest bond (to O)", "isotope": "49Ti", "quadrupole_coupling_size_MHz": 22.3, "highest_NQR_line_MHz": 4.51}, "Ti2": {"Vzz_1e21_V_per_m2": -2.22, "asymmetry": 0.65, "Vzz_axis": "at 25° to its shortest bond (to O)", "isotope": "49Ti", "quadrupole_coupling_size_MHz": 13.3, "highest_NQR_line_MHz": 2.72}, "Ti3": {"Vzz_1e21_V_per_m2": 2.65, "asymmetry": 0.34, "Vzz_axis": "at 79° to its shortest bond (to O)", "isotope": "49Ti", "quadrupole_coupling_size_MHz": 15.8, "highest_NQR_line_MHz": 3.36}, "Ti4": {"Vzz_1e21_V_per_m2": 3.93, "asymmetry": 0.55, "Vzz_axis": "at 42° to its shortest bond (to O)", "isotope": "49Ti", "quadrupole_coupling_size_MHz": 23.5, "highest_NQR_line_MHz": 4.87}, "O1": {"Vzz_1e21_V_per_m2": -3.86, "asymmetry": 0.48, "isotope": "17O", "quadrupole_coupling_size_MHz": 2.39, "highest_NQR_line_MHz": 0.687}, "O2": {"Vzz_1e21_V_per_m2": -3.17, "asymmetry": 0.77, "isotope": "17O", "quadrupole_coupling_size_MHz": 1.96, "highest_NQR_line_MHz": 0.539}, "O3": {"Vzz_1e21_V_per_m2": -3.16, "asymmetry": 0.49, "isotope": "17O", "quadrupole_coupling_size_MHz": 1.96, "highest_NQR_line_MHz": 0.562}, "O4": {"Vzz_1e21_V_per_m2": -3.94, "asymmetry": 0.65, "isotope": "17O", "quadrupole_coupling_size_MHz": 2.44, "highest_NQR_line_MHz": 0.684}, "O5": {"Vzz_1e21_V_per_m2": 2.74, "asymmetry": 0.8, "isotope": "17O", "quadrupole_coupling_size_MHz": 1.69, "highest_NQR_line_MHz": 0.463}, "O6": {"Vzz_1e21_V_per_m2": -3.33, "asymmetry": 0.65, "isotope": "17O", "quadrupole_coupling_size_MHz": 2.06, "highest_NQR_line_MHz": 0.578}, "O7": {"Vzz_1e21_V_per_m2": -3.5, "asymmetry": 0.71, "isotope": "17O", "quadrupole_coupling_size_MHz": 2.16, "highest_NQR_line_MHz": 0.6}, "O8": {"Vzz_1e21_V_per_m2": -2.51, "asymmetry": 0.18, "isotope": "17O", "quadrupole_coupling_size_MHz": 1.55, "highest_NQR_line_MHz": 0.462}, "O9": {"Vzz_1e21_V_per_m2": -2.33, "asymmetry": 0.89, "isotope": "17O", "quadrupole_coupling_size_MHz": 1.44, "highest_NQR_line_MHz": 0.388}, "O10": {"Vzz_1e21_V_per_m2": -2.4, "asymmetry": 0.92, "isotope": "17O", "quadrupole_coupling_size_MHz": 1.49, "highest_NQR_line_MHz": 0.398}, "O11": {"Vzz_1e21_V_per_m2": -2.83, "asymmetry": 0.69, "isotope": "17O", "quadrupole_coupling_size_MHz": 1.75, "highest_NQR_line_MHz": 0.487}, "O12": {"Vzz_1e21_V_per_m2": -3.31, "asymmetry": 0.8, "isotope": "17O", "quadrupole_coupling_size_MHz": 2.05, "highest_NQR_line_MHz": 0.56}, "O13": {"Vzz_1e21_V_per_m2": -2.58, "asymmetry": 0.52, "isotope": "17O", "quadrupole_coupling_size_MHz": 1.6, "highest_NQR_line_MHz": 0.457}, "O14": {"Vzz_1e21_V_per_m2": -3.9, "asymmetry": 0.79, "isotope": "17O", "quadrupole_coupling_size_MHz": 2.41, "highest_NQR_line_MHz": 0.661}, "O15": {"Vzz_1e21_V_per_m2": -3.35, "asymmetry": 0.69, "isotope": "17O", "quadrupole_coupling_size_MHz": 2.08, "highest_NQR_line_MHz": 0.578}, "O16": {"Vzz_1e21_V_per_m2": -2.83, "asymmetry": 0.35, "isotope": "17O", "quadrupole_coupling_size_MHz": 1.75, "highest_NQR_line_MHz": 0.513}, "O17": {"Vzz_1e21_V_per_m2": -3.48, "asymmetry": 0.28, "isotope": "17O", "quadrupole_coupling_size_MHz": 2.16, "highest_NQR_line_MHz": 0.637}, "O18": {"Vzz_1e21_V_per_m2": -3.19, "asymmetry": 0.45, "isotope": "17O", "quadrupole_coupling_size_MHz": 1.97, "highest_NQR_line_MHz": 0.571}}}, "structure": {"cell": {"a": 5.512, "b": 7.434, "c": 8.841, "alpha": 112.78, "beta": 105.92, "gamma": 95.39}, "sites": [["Fe", "1a", 0, 0, 0], ["Fe", "1a", -0.0059, 0.4898, -0.0042], ["Fe", "1a", 0.2356, 0.3781, 0.3366], ["Fe", "1a", 0.3099, 0.3333, 0.6602], ["Fe", "1a", 0.3254, 0.8326, 0.6694], ["Fe", "1a", 0.6575, 0.171, 0.3388], ["Fe", "1a", 0.6618, 0.6636, 0.3334], ["Fe", "1a", 0.8951, 0.0407, 0.6641], ["Ti", "1a", 0.2423, 0.8722, 0.3343], ["Ti", "1a", 0.5787, 0.7113, 0.0077], ["Ti", "1a", 0.5831, 0.2167, 0.0027], ["Ti", "1a", 0.8947, 0.5385, 0.6635], ["O", "1a", 0.0059, 0.3316, 0.7619], ["O", "1a", 0.0168, 0.3586, 0.4834], ["O", "1a", 0.2097, 0.0357, 0.5546], ["O", "1a", 0.2314, 0.046, 0.8742], ["O", "1a", 0.2309, 0.0564, 0.2342], ["O", "1a", 0.3268, 0.6469, 0.783], ["O", "1a", 0.3357, 0.6787, 0.4387], ["O", "1a", 0.362, 0.6856, 0.1286], ["O", "1a", 0.5522, 0.3624, 0.2161], ["O", "1a", 0.5587, 0.3929, 0.5541], ["O", "1a", 0.5584, 0.3981, 0.9009], ["O", "1a", 0.6437, 0.9737, 0.439], ["O", "1a", 0.6684, 0.9846, 0.0867], ["O", "1a", 0.674, 0.0048, 0.7929], ["O", "1a", 0.878, 0.7069, 0.888], ["O", "1a", 0.9037, 0.712, 0.197], ["O", "1a", 0.9223, 0.7397, 0.5837], ["O", "1a", 0.965, 0.2839, 0.0941]], "relaxed_in": "r²SCAN+U (U = 2.5 eV on Fe and 1.4 eV on Ti)", "starting_structure": "a calculated one from the Materials Project"}, "ground_state": {"method": "r²SCAN+U", "program": "dft", "energy_above_hull_meV_per_atom": 35, "magnetic_order": "ferrimagnetic"}, "notes_on_the_results": {"notes": ["Where the asymmetry is near 1, Vzz's sign and axis say little.", "The remaining notes are on the crystal's structure and ground state.", "The electrons with a U may settle in several states, and this is the lowest that a search found in this cell."]}, "run_times": {"this_property": ["r²SCAN+U single point with electric field gradients (30 atoms, 140 k-points, spin-polarised): 3.2 min on 16 vCPUs (Intel Xeon)."]}}